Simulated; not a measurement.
{"formula": "AgHg2AlSe4", "space_group": "I-42m", "property": "Seebeck coefficient against doping and temperature", "of": {"carriers": "holes"}, "method": {"name": "Boltzmann equation at a constant relaxation time, on r²SCAN's bands with spin–orbit coupling and without rVV10", "program": "The DFT code and BoltzTraP2 26.3.1", "known_error": "In our tests on 18 doped crystals with gaps under 1 eV in r²SCAN, it missed 76 measured coefficients by 24 μV/K in the median, and nine in ten by under 100."}, "notes": ["BoltzTraP2 interpolated the bands from 237 k-points that symmetry leaves distinct, and misses further points near the edges by about 2 meV.", "The undoped values hang on the gap, and the coefficient above all on the assumption that electrons and holes have the same relaxation time. At 300 K they hold only for a perfect crystal, since a real one's defects can outnumber so few carriers.", "Each mass is that of one parabolic band with as many holes and the same conductivity or Seebeck coefficient. Those are of the holes alone, and count the undoped crystal's own among them.", "The values without an axis are for grains of all orientations side by side.", "While one sign of carrier conducts, the coefficient depends on how the relaxation time changes with energy, and not on its length. The second set of values has scattering in proportion to the density of states, which in doped crystals missed measurements by more, nearly always falling short, and sometimes had the wrong sign.", "Doping only moves the Fermi level in the static crystal's bands, which is crude at 10²¹ per cm³. Phonon drag and polarons are left out, and whether the crystal can be so doped or so heated isn't calculated.", "The remaining notes are on the crystal's structure and ground state.", "r²SCAN+rVV10 puts Cu's and Ag's filled d levels too high, so such a compound's gap is typically 0.6 to 1.1 eV too narrow, and can close."], "caution": "Some of these results are doubtful; see the notes after them.", "values": {"net_doping_per_cm3": [1e+18, 1e+19, 1e+20, 1e+21], "seebeck_coefficient_microvolt_per_K": {"300 K": [598, 402, 223, 97], "600 K": [-10, 499, 330, 154], "900 K": [-165, 76, 365, 188]}, "seebeck_coefficient_with_scattering_by_density_of_states_microvolt_per_K": {"300 K": [474, 295, 127, 31], "600 K": [-346, -370, 188, 96], "900 K": [-166, -244, -267, 117]}, "seebeck_coefficient_by_axis_microvolt_per_K": {"a": {"300 K": [602, 406, 225, 102], "600 K": [-21, 502, 334, 158], "900 K": [-167, 71, 368, 192]}, "c": {"300 K": [591, 396, 220, 90], "600 K": [13, 493, 322, 146], "900 K": [-160, 86, 358, 182]}}, "conductivity_over_relaxation_time_1e18_per_ohm_m_s": {"300 K": [0.026, 0.26, 2.5, 20], "600 K": [0.064, 0.21, 2.0, 18], "900 K": [0.67, 0.42, 1.7, 16]}, "conductivity_over_relaxation_time_by_axis_1e18_per_ohm_m_s": {"a": {"300 K": [0.024, 0.24, 2.3, 20], "600 K": [0.064, 0.2, 1.9, 17], "900 K": [0.68, 0.42, 1.7, 16]}, "c": {"300 K": [0.029, 0.29, 2.7, 22], "600 K": [0.065, 0.22, 2.1, 18], "900 K": [0.66, 0.42, 1.8, 16]}}, "undoped_seebeck_coefficient_microvolt_per_K": {"300 K": -556, "600 K": -262, "900 K": -174}, "undoped_seebeck_coefficient_with_scattering_by_density_of_states_microvolt_per_K": {"300 K": -612, "600 K": -260, "900 K": -155}, "undoped_seebeck_coefficient_by_axis_microvolt_per_K": {"a": {"300 K": -565, "600 K": -265, "900 K": -176}, "c": {"300 K": -538, "600 K": -255, "900 K": -170}}, "undoped_conductivity_over_relaxation_time_1e18_per_ohm_m_s": {"300 K": 0.0008, "600 K": 0.12, "900 K": 0.76}, "undoped_conductivity_over_relaxation_time_by_axis_1e18_per_ohm_m_s": {"a": {"300 K": 0.0008, "600 K": 0.12, "900 K": 0.77}, "c": {"300 K": 0.00079, "600 K": 0.12, "900 K": 0.74}}, "undoped_carriers_of_each_sign_per_cm3": {"300 K": 2000000000000000.0, "600 K": 3.8e+17, "900 K": 2.9e+18}, "fermi_level_below_the_valence_band_top_eV": {"300 K": [-0.11, -0.04, 0.02, 0.13], "600 K": [-0.28, -0.17, -0.05, 0.1], "900 K": [-0.4, -0.31, -0.14, 0.06]}, "conductivity_mass_in_electron_masses": {"300 K": [1.1, 1.1, 1.1, 1.4], "600 K": [1.4, 1.4, 1.4, 1.6], "900 K": [1.6, 1.6, 1.7, 1.8]}, "seebeck_mass_in_electron_masses": {"300 K": [2.2, 2.3, 2.5, 3.5], "600 K": [2.9, 3.0, 3.0, 3.2], "900 K": [2.9, 2.9, 2.9, 2.9]}, "highest_power_factor_over_relaxation_time_1e10_W_per_m_K2_s": {"300 K": 20, "600 K": 42, "900 K": 55}, "doping_at_that_power_factor_per_cm3": {"300 K": 8e+20, "600 K": 9e+20, "900 K": 1e+21}, "seebeck_coefficient_at_that_power_factor_microvolt_per_K": {"300 K": 108, "600 K": 160, "900 K": 188}, "gap_of_these_bands_eV": 0.41}, "structure": {"cell": {"a": 6.065, "c": 11.549}, "sites": [["Ag", "2a", 0, 0, 0], ["Hg", "4d", 0, 0.5, 0.25], ["Al", "2b", 0, 0, 0.5], ["Se", "8i", 0.233, 0.233, 0.3857]], "relaxed_in": "r²SCAN+rVV10", "starting_structure": "a calculated one from the Alexandria database"}, "ground_state": {"method": "r²SCAN+rVV10", "program": "dft", "energy_above_hull_meV_per_atom": 17, "magnetic_order": "none"}, "notes_on_the_results": {"notes": ["The undoped crystal's own electrons and holes change the coefficient by 10 μV/K or more up to 10¹⁹ per cm³ at 600 K and up to 10²⁰ at 900 K, and the second set's often at heavier doping and lower temperature too. Those values, of which some even have their sign reversed, hang on the gap, and on giving electrons and holes the same relaxation time. r²SCAN usually makes a gap too narrow. HSE06 gives these bands a gap of 0.93 eV.", "The bands have a gap of 0.41 eV, against a gap of 0.46 eV without spin–orbit coupling.", "Within 0.3 eV of their top, the valence bands have maxima at Γ (one valley), at Γ (one valley, 0.06 eV lower), at a point near k = (0.53, 0, 0) (4 valleys, with one spin, 0.12 eV lower), at a point near k = (0.51, 0, 0.01) (4 valleys, with one spin, 0.14 eV lower) and further off at other points. Here k is in the reciprocal axes of the conventional cell. Valleys with a barrier of under 15 meV between them count as one. Where the coupling parts the spins, a valley that is named for a point may lie beside it.", "The highest power factor is sought among the dopings of 10¹⁷ to 10²¹ per cm³ that give the coefficient the carriers' own sign, and leave the Fermi level within 0.5 eV of the gap. At 900 K it is still rising at one of those limits."]}, "run_times": {"this_property": ["r²SCAN single point, 2 runs (8 atoms): 12 s (75 k-points) and 18 s (200 k-points) on 4 vCPUs (AMD EPYC).", "r²SCAN single point with band energies, 4 runs (8 atoms, 5×5×5 k-mesh): from 13 s (bands at 3 k-points) to 31 s (bands at 70 k-points) on 4 vCPUs (AMD EPYC), summing to 72 s.", "r²SCAN+SOC single point with band energies, 4 runs (8 atoms, 5×5×5 k-mesh): from 17 s (bands at 16 k-points) to 63 s (bands at 112 k-points) on 16 vCPUs (AMD EPYC), summing to 2.5 min.", "BoltzTraP2, band interpolation and Boltzmann transport (8 atoms, 12 bands, 237 irreducible k-points): 14 s on 4 vCPUs (AMD EPYC).", "BoltzTraP2, band interpolation and search for valleys (8 atoms, 12 bands, 237 irreducible k-points): 14 s on 4 vCPUs (AMD EPYC).", "Together these used 48 vCPU-minutes."]}}